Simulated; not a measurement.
{"formula": "Fe2B3", "space_group": "P6_3/mmc", "property": "plasma frequency and Fermi velocity", "method": {"name": "r²SCAN", "program": "The DFT code and BoltzTraP2 26.3.1", "known_error": "In our tests on 28 metals, its plasma frequencies missed the measured ones by 13% in the median and were mostly too high, most of all in the magnets Fe and FeSn, at 1.7 and 2.6 times the measured."}, "notes": ["BoltzTraP2 interpolated the bands from 242 irreducible k-points. The sums over the Fermi surface are at 300 K, without spin–orbit coupling. The plasma frequency is Drude's, unscreened. All electrons are taken to have one mean free path λ, which isn't calculated. Correlations that make electrons heavier are left out.", "These are the figures of the magnetic order that is given, and can change much with that order.", "The remaining notes are on the crystal's structure and ground state.", "r²SCAN puts the magnetic metals Cr, Fe and Co too low in energy beside many of their compounds, so one that has been made can seem unstable, most of all where that element is among its competing phases."], "caution": "The crystal's structure or ground state is in some doubt; see the notes after the results.", "structure": {"cell": {"a": 2.75, "c": 11.824}, "sites": [["Fe", "4f", "1/3", "2/3", 0.6409], ["B", "2c", "1/3", "2/3", 0.25], ["B", "4f", "1/3", "2/3", 0.033]], "relaxed_in": "r²SCAN", "starting_structure": "a calculated one from the Alexandria database"}, "values": {"plasma_frequency_eV": 3.24, "rms_fermi_velocity_1e5_m_per_s": 3.45, "resistivity_times_mean_free_path_1e-16_ohm_m2": 17.3, "lowest_plasma_frequency_eV": 2.82, "highest_plasma_frequency_eV": 3.43, "resistivity_times_mean_free_path_along_best_axis_1e-16_ohm_m2": 15.0, "resistivity_times_mean_free_path_along_worst_axis_1e-16_ohm_m2": 24.9}, "ground_state": {"method": "r²SCAN", "program": "dft", "energy_above_hull_meV_per_atom": 170, "magnetic_order": "antiferromagnetic", "kind_of_order_is_decided_in_this_method": false}, "notes_on_the_results": {"notes": ["The plasma frequency is 3.43 eV in the ab plane and 2.82 along c, with a root mean square of 3.24. On their own k-mesh, these sums have 0.26 states per eV and atom at the Fermi level.", "The resistivity times λ is 15.0 × 10⁻¹⁶ Ω m² in the ab plane and 24.9 along c, with a harmonic mean of 17.3.", "The remaining notes are on the crystal's structure and ground state.", "The magnetic order is undecided, since the lowest states are too close to rank with confidence. DFT often gives a metal weak moments that the real one lacks, so this one's may not be real.", "In its magnetic order, a distortion strains the crystal by up to 0.3%, which is averaged out in the structure that is given."]}, "run_times": {"this_property": ["r²SCAN single point with band energies, 3 runs (20 atoms, 810 k-points, spin-polarised): from 29 s (bands at 96 k-points) to 40 s (bands at 320 k-points) on 16 vCPUs (AMD EPYC), summing to 1.7 min.", "BoltzTraP2, band interpolation and Boltzmann transport, 2 runs (20 atoms): 6 s (16 bands, 96 irreducible k-points) and 7 s (18 bands, 242 irreducible k-points) on 4 vCPUs (Intel Xeon).", "Together these used 28 vCPU-minutes."]}}